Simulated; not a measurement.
{"formula": "NaCrSnF6", "space_group": "P-31c", "property": "effective masses", "method": {"name": "r²SCAN+U without spin–orbit coupling or phonons, as the bare bands' conductivity masses, averaged over each edge's carriers at 300 K", "program": "The DFT code and BoltzTraP2 26.3.1", "known_error": "We have no test on magnets, whose masses depend strongly on the functional and the U."}, "notes": ["A carrier's mass is the harmonic mean over directions.", "The distance to the next band is the least at one k-point, among the states within 0.1 eV of the edge.", "A density-of-states mass is that of one band with both spins which would hold as many carriers.", "The moments are held in their order, which a real crystal may have lost at 300 K. Another order, even of nearly the same energy, can halve or double a heavy mass.", "These masses can depend strongly on the U, and with the same U two codes differed by a quarter in one of our tests. Real carriers in such a crystal may hop as small polarons, which are left out.", "Coordinates of k are in the reciprocal axes of the conventional cell.", "The remaining notes are on the crystal's structure and ground state.", "In our tests on five chlorides and bromides, the gap in r²SCAN with a U was up to 1.5 eV too narrow. We have tested no fluoride, whose gap may be several eV too narrow.", "r²SCAN+U can choose the wrong magnetic order, or give one to a crystal that really has none."], "caution": "The crystal's structure or ground state is in some doubt; see the notes after the results.", "values": {"electron_mass_mₑ": 2.4, "electron_masses_by_direction_mₑ": {"in the ab plane": 3.1, "along c": 1.7}, "electron_density_of_states_mass_mₑ": 4.2, "effective_density_of_conduction_states_at_300_K_per_cm3": 2.1e+20, "conduction_bottom_at": "M", "distance_to_the_next_conduction_band_of_its_spin_eV": 0.08, "distance_to_the_conduction_bottom_of_the_other_spin_eV": 0.89, "hole_mass_mₑ": 1.7, "hole_masses_by_direction_mₑ": {"in the ab plane": 2.1, "along c": 1.3}, "hole_density_of_states_mass_mₑ": 1.7, "effective_density_of_valence_states_at_300_K_per_cm3": 5.6e+19, "valence_top_at": "near k = (0.65, −0.32, 0.29)", "distance_to_the_next_valence_band_of_its_spin_eV": 0.36, "distance_to_the_valence_top_of_the_other_spin_eV": 0.36}, "structure": {"cell": {"a": 5.531, "c": 9.787}, "sites": [["Na", "2c", "1/3", "2/3", 0.25], ["Cr", "2d", "2/3", "1/3", 0.25], ["Sn", "2b", 0, 0, 0], ["F", "12i", 0.046, 0.3807, 0.6393]], "relaxed_in": "r²SCAN+U (U = 1 eV on Cr)", "starting_structure": "a calculated one from the Alexandria database"}, "ground_state": {"method": "r²SCAN+U", "program": "dft", "energy_above_hull_meV_per_atom": 40, "magnetic_order": "ferromagnetic", "kind_of_order_is_decided_in_this_method": false}, "notes_on_the_results": {"notes": ["The remaining notes are on the crystal's structure and ground state.", "The magnetic order is undecided, since the lowest states are too close to rank with confidence.", "The gap depends on the order: in r²SCAN+U and on the same k-points, another state, with opposed spins and no net moment, has a gap that is 0.34 eV wider."]}, "run_times": {"this_property": ["r²SCAN+U single point with band energies, 6 runs (18 atoms, 196 k-points, spin-polarised): from 8 s (bands at 40 k-points) to 54 s (bands at 320 k-points) on 16 vCPUs, summing to 2.8 min.", "BoltzTraP2, band interpolation and Boltzmann transport (18 atoms, 7 bands, 358 irreducible k-points): 7 s on 4 vCPUs (Intel Xeon).", "Together these used 44 vCPU-minutes."]}}